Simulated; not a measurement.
{"formula": "ZrTaCu", "space_group": "P4/nmm", "property": "optical response and colour of a metal", "method": {"name": "r²SCAN", "program": "dft", "known_error": "In our tests on 21 metals, its reflectance near 633 nm missed the measured one by 4 percentage points in the median, but by 19 to 28 in copper, TiN and AuAl₂, and in an earlier test by 38 in VN."}, "notes": ["The spectrum is that of independent particles, without local fields or spin–orbit coupling. The free electrons' damping isn't calculated, but taken as 0.1 eV. The transitions between bands are smeared by 0.1 eV, and their lifetimes, which would smooth peaks and dips, are left out.", "A reflectance is a flat surface's at normal incidence, and the colour is that of its mirror reflection in daylight. They and ε are means over polarisations. The film is free-standing and has that mean ε, and the sunlight is AM1.5G. The sphere is far smaller than the wavelength, and a value for a range is a mean over photon energy.", "r²SCAN puts the filled d bands of Cu too high, so any transitions from them begin too low, in a true metal by some tenths of an eV.", "The lowest plasmon is taken as the first energy at which ε₁ rises through zero with an ε₂ under 2, or under 5 if that zero is sharp. The strongest peak of energy loss can lie far higher. Over 8 eV ε₁ often grazes zero, so the plasmon can be many eV wide, and another zero could have counted. Its energy hasn't been tested against measurement."], "structure": {"origin_choice": 2, "cell": {"a": 3.347, "c": 9.372}, "sites": [["Zr", "2c", 0.25, 0.25, 0.2267], ["Ta", "2c", 0.25, 0.25, 0.58], ["Cu", "2c", 0.25, 0.25, 0.9335]], "relaxed_in": "r²SCAN", "starting_structure": "a guess, made by putting other elements into a known structure and scaling its cell"}, "values": {"unscreened_plasma_energy_of_free_electrons_eV": 4.98, "least_unscreened_plasma_energy_over_polarisations_eV": 3.48, "polarisation_of_plasmon_and_onset": "across c", "lowest_plasmon_eV": 18.4, "interband_onset_eV": null, "reflectance_percent": {"450 nm": 54, "550 nm": 54, "633 nm": 53, "650 nm": 52}, "permittivity_at_633_nm": {"ε1": 6.1, "ε2": 23}, "interband_ε2": {"0.5 eV": 63, "0.75 eV": 31, "1 eV": 24, "1.25 eV": 22, "1.5 eV": 20, "2 eV": 22, "3 eV": 18, "5 eV": 12}, "colour_CIELAB": {"L*": 79, "a*": -2, "b*": -1, "C*": 2}, "sunlight_absorbed_by_an_opaque_piece_percent": 42, "daylight_through_a_10_nm_film_percent": 18, "width_of_hyperbolic_range_eV": 0.0, "absorption_of_a_small_sphere_in_water_um2_per_um3": {"400 to 700 nm": 12, "700 to 1350 nm": 5.7}, "mean_interband_ε2_from_800_to_2500_nm": 29}, "ground_state": {"method": "r²SCAN", "program": "dft", "energy_above_hull_meV_per_atom": 65, "magnetic_order": "none"}, "notes_on_the_results": {"notes": ["The free electrons' plasma energy is 4.98 eV (5.6 across c and 3.5 along c). The plasmon is given for light polarised across c, where the crystal conducts best. That polarisation's ε₁ first rises through zero at 1.44 eV, but with an ε₂ of 20 that is too damped to count as a plasmon. The lowest zero that is sharp, or has little loss, is the plasmon at 18.40 eV.", "Up to 8 eV, the mean ε₂ of the transitions between bands has a local peak of 14 at 5.4 eV. For light polarised across c, the ε₂ of the transitions between bands is already over 1 at 0.3 eV, the lowest energy that is looked at, so no onset is given. A clear window, in which it stays under 1 just above the plasmon, is looked for only where the plasmon lies under 5 eV.", "The absorption of a small sphere of it in water has no strong, clear peak between 0.5 and 5 eV, but rises to 41 μm² per μm³ by 5 eV. The sphere's plasmon needs ε₁ near −3.5 and a small ε₂.", "From 4.02 eV to 5.24 eV, ε₁ is negative for one polarisation and positive for another, and that is the widest of several such stretches. But to count as hyperbolic it has to be larger in size than ε₂ in both, and no such range is 0.05 eV wide. Within that stretch it comes nearest at 4.55 eV, where ε is −0.60 + 9.4i across c and 0.83 + 13i along c."]}, "run_times": {"this_property": ["r²SCAN single point with independent-particle optics (6 atoms, 588 k-points, 147-point k-mesh for the optics, 98 bands, k·p interpolation between the k-points): 45 s on 4 vCPUs (AMD EPYC)."]}}